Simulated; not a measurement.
{"formula": "Cr4RuRh", "space_group": "F-43m", "property": "magnetic ground state among collinear orders", "method": {"name": "r²SCAN", "program": "dft", "known_error": "On metals of V to Ni other than oxides and halides in our tests, it told rightly whether a magnet has a net moment or is an antiferromagnet in 82 of 96, made strong magnets' net moments 14% too large on average, and gave moments to 13 of 22 that have no magnetic order. Its competing phases and elements may have used any of our builds. Put on one zero, their energies agreed within 0.13 meV per atom in nine of ten, but about one magnetic run in fifty ended in another state."}, "notes": ["The moments are spins alone, and a site's is that within a sphere whose radius is about 0.4 of its atom's shortest bond.", "r²SCAN puts the magnetic metals Cr, Fe and Co too low in energy beside many of their compounds, so one that has been made can seem unstable, most of all where that element is among its competing phases.", "Plain r²SCAN's moments in the antiferromagnetic metals that we tested were about right where the measured ones are large, but 1 to 2 μB too high where those are about 2 μB or less. Plain r²SCAN also gives moments, small or large, to many metals that have no magnetic order."], "caution": "Some of these results are doubtful; see the notes after them.", "structure": {"cell": {"a": 6.626}, "sites": [["Cr", "16e", 0.6253, 0.6253, 0.6253], ["Ru", "4a", 0, 0, 0], ["Rh", "4c", 0.25, 0.25, 0.25]], "relaxed_in": "r²SCAN", "starting_structure": "a calculated one from the Alexandria database"}, "values": {"magnetic_order": "antiferromagnetic", "kind_of_order_is_decided_in_this_method": false, "net_moment_μB_per_formula_unit": 0.0, "site_moments_μB": {"Cr": [0.25, -0.25]}, "list_of_orders": [{"order": "the ground state's order (spins opposed in 2/3 of the Cr–Cr pairs at 2.34 Å)", "energy_meV_per_magnetic_atom": -0.3}, {"order": "no moments", "energy_meV_per_magnetic_atom": 0}]}, "ground_state": {"method": "r²SCAN", "program": "dft", "energy_above_hull_meV_per_atom": 224}, "notes_on_the_results": {"notes": ["By their coarse meshes of k-points, the list's energies can be several meV off.", "The magnetic order is undecided, since the lowest states are too close to rank with confidence. The values are for one of them. Spins are opposed in 2/3 of the Cr–Cr pairs at 2.34 Å. The spins form alternating (100) layers, 1.7 Å apart. DFT often gives a metal weak moments that the real one lacks, so this one's may not be real.", "This is the lowest state found from 14 collinear starts. The list's distances and energies, per Cr, are from rougher runs with fewer k-points, on the structure relaxed from parallel spins. With the full k-points, and relaxed only where that promised a gain, this state lies 0.2 meV per Cr below the state whose large Cr spins are parallel."]}}